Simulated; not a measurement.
{"formula": "CaNi2F6", "space_group": "P-31m", "property": "magnetic ordering temperature, exchange couplings and magnons", "method": {"name": "r²SCAN+U (U = 2.4 eV on Ni) fit to collinear orders' energies, with a classical Monte Carlo", "program": "The DFT code and UppASD 6.0.2", "known_error": "On oxides and fluorides with a U it was mostly too low, and came within a quarter of the measured ordering temperature for 7 of 9 in our first test but only 1 of 11 in a second, where it gave 0.1 to 2 times the measured one, and it was far too high for a ferromagnetic iodide."}, "notes": ["These values belong to the calculated collinear order, which may well not be the real one, and another order would have others.", "The couplings are from the energies of collinear orders, with the relaxed crystal held. 13 runs were made, in cells of up to 18 atoms. The k-meshes have 45 to 96 points.", "The model leaves out anisotropy, which can hold a collinear order against a small gain.", "The Curie–Weiss temperature is much rougher than an ordering temperature, and can have the wrong sign where couplings compete.", "A coupling's neighbours are the number of such pairs that an atom of its first site has, on average.", "With the same couplings, quantum spins S would have mean-field and Curie–Weiss temperatures (S + 1)/S times as large as these classical ones.", "With a U the couplings and magnons may still be too strong. Classical spins order too low, which can hide that in the temperature.", "The remaining notes are on the crystal's structure and ground state.", "In our tests on five chlorides and bromides, the gap in r²SCAN with a U was up to 1.5 eV too narrow. We have tested no fluoride, whose gap may be several eV too narrow.", "r²SCAN+U can choose the wrong magnetic order, or give one to a crystal that really has none."], "caution": "Some of these results are doubtful; see the notes after them.", "values": {"curie_temperature_K": null, "mean_field_temperature_K": null, "curie_weiss_temperature_K": 11, "model_keeps_the_order": false, "magnon_bandwidth_meV": null, "mean_spins_with_what_they_induce_μB": {"Ni": 2.0}, "chief_couplings": [{"pair": "Ni–Ni", "distance_Å": 3.0, "neighbours": 3, "J_meV": 1.02}, {"pair": "Ni–Ni", "distance_Å": 5.99, "neighbours": 3, "J_meV": -0.02}, {"pair": "Ni–Ni", "distance_Å": 7.14, "neighbours": 6, "J_meV": -0.01}]}, "structure": {"cell": {"a": 5.188, "c": 4.902}, "sites": [["Ca", "1a", 0, 0, 0], ["Ni", "2d", "1/3", "2/3", 0.5], ["F", "6k", 0.3525, 0, 0.2765]], "relaxed_in": "r²SCAN+U (U = 2.4 eV on Ni)", "starting_structure": "a calculated one from the Alexandria database"}, "ground_state": {"method": "r²SCAN+U", "program": "dft", "energy_above_hull_meV_per_atom": 15, "magnetic_order": "ferromagnetic", "kind_of_order_is_decided_in_this_method": false}, "notes_on_the_results": {"notes": ["They are fitted to E = −Σ J e·e over pairs of unit vectors, so a positive J favours parallel spins. There are 6 couplings, out to 7.1 Å, which take in those of longer bonds. Of the couplings, 3 are too small to tell from none, and taken as none. The fit misses the energies by 0.01 meV per spin, where those energies span 3.1 meV per spin. One of the orders lies 0.08 meV per spin below the calculated order.", "All of one atom's couplings add up to: Ni +2.94 meV.", "Cooled in UppASD, the model ends in another collinear order, 0.07 meV per spin below this order. That gain is 4.6% of the cooled state's energy. In that state the Ni–Ni pairs at 7.14 Å that are parallel in this order have a mean cosine of −1.00.", "In a classical Monte Carlo (UppASD) the cooled state orders at 5.8 K, against 12 K in mean field. Since that state isn't the collinear order that was calculated, neither of its temperatures is given as a value.", "The remaining notes are on the crystal's structure and ground state.", "The magnetic order is undecided, since the lowest states are too close to rank with confidence.", "The gap depends on the order: in r²SCAN+U and on the same k-points, another state, with opposed spins and no net moment, has a gap that is 0.09 eV wider."]}, "run_times": {"this_property": ["r²SCAN+U single point, 13 runs (spin-polarised): from 6 s (9 atoms, 96 k-points) to 37 s (18 atoms, 48 k-points) on 4 vCPUs (AMD EPYC), summing to 3.6 min.", "UppASD, classical Heisenberg Monte Carlo temperature scan with the model's ground state (2 spins and 12 couplings per cell, supercells of some thousands of spins): 21 s on 16 vCPUs (Intel Xeon).", "Together these used 20 vCPU-minutes."]}}